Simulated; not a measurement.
{"material": "amorphous SiO₂/largely crystalline HfO₂ with an oxide layer of 50% Ba and 50% Ga", "family": "dipole layers between amorphous silica and largely crystalline hafnia", "design": {"dopant": "Ga", "codopant": "Ba", "share": 50}, "added_cations_1e14_per_cm2": {"Ba": 3.63, "Ga": 3.63}, "method": "Learned potentials made this structure. NEP89 quenched the two films, and PET-MAD relaxed them, and then, with every mass set to 25 u, melted the middle of the stack at 5000 K, held it at 3200 K for 4.5 ps, cooled it to 1400 K in 9 ps and then to 100 K, and relaxed it. r²SCAN at 500 eV (PAW, Γ point, dipole correction) then relaxed it for up to 12 steps, towards 0.12 eV/Å. Atoms tagged 0 stayed where the potentials put them, and those tagged 2 moved as one body. The undoped stacks' and crystalline oxides' values were calculated beforehand in the DFT code, with the same PAW files. A threshold shift is the vacuum step of a blank, which is the same stack with a layer of HfO₂, less this stack's.", "check_against_measurements": "This method missed its check: for six elements, differences between mean shifts were 0.32 V off, where 0.25 was allowed and predicting no change gives 0.44. That supports a large change's direction, and not its size. The other quantities are unchecked. No measured shift was compared for Ba. No measured shift was compared for Ga.", "limits": "There is no silicon channel, gate metal or fixed charge, and the layer was put at the interface by hand. The potentials have no explicit long-range electrostatics. PET-MAD's energies favour large dipoles more than r²SCAN's do, so it probably exaggerates differences between layers. The slab's free faces can set its gap. The melt's height is fixed by an assumed volume for each oxide, which the added thickness mostly repeats.", "note": "This is one small glass. Its step scatters from glass to glass by 0.6 to 1.2 V, depending on the layer, so only the mean of many is a prediction. A state's shares are as the DFT code divides it among the atoms, and another division would give other shares.", "zero_of_the_shifts": "The blank only adds HfO₂ to HfO₂, which should shift nothing, yet its vacuum step lies 0.26 ± 0.05 V from that of the stack with no layer, for an unknown cause. So the zero of these shifts is unsure by about that much, and those from the blank were mostly more negative than the measured ones.", "threshold_shift_of_all_cells_V": {"mean": -0.695, "standard_error": 0.082, "cells": 128, "mean_from_the_stack_with_no_layer": -0.43}, "r2SCAN": {"vacuum_step_hafnia_less_silica_eV": -0.521, "slab_gap_eV": 4.356, "highest_filled_state_shares": {"O": 0.94, "Si": 0.0, "Hf": 0.02, "Ga": 0.02, "Ba": 0.02}, "lowest_empty_state_shares": {"O": 0.63, "Si": 0.08, "Hf": 0.14, "Ga": 0.1, "Ba": 0.06}, "threshold_shift_V": -0.708, "largest_force_left_eV_per_angstrom": 0.408, "dopants": {"Ba": {"effective_coordination_number": 5.48, "oxygen_bond_angstrom": 2.715, "share_of_its_oxygens_on_Si": 0.47, "share_of_its_oxygens_on_Hf": 0.42}, "Ga": {"effective_coordination_number": 3.93, "oxygen_bond_angstrom": 1.858, "share_of_its_oxygens_on_Si": 0.07, "share_of_its_oxygens_on_Hf": 0.79}}, "Si_O_Si_bridges": 46, "oxygens_on_one_Si": 4, "O_O_bonds": 0}, "structure_from_the_learned_potentials": {"cell_angstrom": [10.5, 10.5, 29.0], "elements": "O Si O O Si Si O O O O O Si O Si O Si O O Si O O O O Si Si O Si O Si O Si O O O Si Si O O Si O O O Si O Si O Si Si Si O O O Si Si O O O Si O O O O O O O Si O O O O O O O O O Hf Hf O O O O O O O O Hf O O O O O O O Hf O O O O O O Hf Hf O O O O Hf O Hf Hf O O O Hf Hf O O O O Hf O O O Hf O Hf O O O Hf Hf Hf O Hf O Hf O Hf Hf Hf Hf O O Hf O O O Ga Ga Ga O O O O O Ba Ga Ba Ba O O Ba", "tags": "100000110010011000101101101111001010101110010001001100001110001000001010212211122222122112221212211112211111122111121221112122222222221111221111111111111111111111", "positions_angstrom": [[8.492, 9.136, 9.542], [5.124, 1.172, 6.161], [5.323, 3.706, 8.499], [8.865, 1.651, 5.864], [7.66, 2.62, 6.383], [10.136, 1.412, 6.834], [7.83, 1.207, 12.28], [3.385, 0.602, 10.386], [8.237, 4.099, 6.13], [4.528, 6.225, 8.505], [9.825, 9.833, 12.182], [8.641, 9.618, 7.991], [7.549, 8.554, 5.139], [2.282, 1.566, 11.155], [2.901, 2.868, 11.872], [0.167, 6.698, 8.525], [8.772, 8.165, 7.289], [3.753, 8.69, 8.966], [2.752, 9.945, 9.384], [9.89, 0.076, 7.712], [1.573, 5.196, 11.721], [7.064, 5.784, 13.217], [0.75, 8.021, 7.729], [7.959, 5.45, 11.972], [0.979, 9.618, 11.892], [2.434, 0.303, 8.025], [7.526, 8.171, 10.431], [7.784, 6.602, 10.778], [3.04, 4.456, 11.452], [3.238, 4.379, 9.838], [5.025, 7.752, 8.55], [9.002, 6.321, 5.32], [6.377, 1.914, 10.23], [10.246, 2.674, 7.863], [7.752, 2.281, 11.044], [6.013, 2.256, 8.696], [1.946, 8.754, 16.345], [3.163, 4.462, 7.102], [10.342, 2.72, 9.502], [4.075, 5.276, 12.291], [7.336, 9.034, 11.811], [3.552, 1.296, 5.781], [1.809, 5.321, 6.799], [1.532, 0.642, 12.26], [9.44, 5.14, 6.349], [1.423, 5.681, 8.352], [2.34, 0.419, 6.415], [0.147, 5.441, 11.03], [8.935, 7.883, 5.68], [7.305, 10.165, 7.266], [1.445, 9.446, 10.271], [7.684, 3.836, 11.55], [4.047, 4.688, 8.494], [1.264, 8.144, 6.18], [5.156, 1.198, 7.799], [0.493, 4.634, 6.079], [6.078, 8.087, 9.718], [8.281, 10.138, 12.604], [9.066, 1.962, 10.158], [9.471, 5.82, 7.826], [0.996, 1.225, 6.009], [10.416, 8.448, 5.276], [9.581, 5.506, 12.248], [2.024, 6.709, 5.933], [6.22, 2.295, 5.671], [6.49, 9.203, 6.218], [7.465, 2.416, 7.987], [5.609, 8.139, 7.074], [10.491, 6.813, 10.128], [2.268, 9.375, 5.892], [1.2, 2.035, 10.02], [5.518, 10.246, 5.484], [4.431, 5.031, 23.811], [3.059, 4.997, 20.105], [6.915, 10.279, 22.043], [8.39, 3.28, 23.43], [9.246, 6.767, 19.708], [5.279, 8.558, 20.124], [10.163, 7.199, 18.013], [1.665, 3.276, 22.044], [4.433, 8.528, 23.807], [6.912, 3.281, 22.048], [9.638, 3.288, 21.843], [4.433, 1.53, 23.808], [5.119, 6.972, 18.053], [5.8, 5.031, 22.338], [4.39, 10.282, 21.85], [10.496, 2.692, 17.972], [9.72, 3.089, 15.176], [1.665, 6.776, 22.046], [1.991, 1.524, 23.858], [9.685, 1.532, 23.796], [8.174, 8.543, 20.053], [0.552, 5.027, 22.329], [0.282, 1.516, 20.22], [7.245, 8.531, 23.859], [1.99, 5.024, 23.859], [7.625, 6.757, 18.421], [2.398, 6.952, 18.778], [7.836, 10.208, 18.233], [1.59, 1.457, 18.568], [0.555, 8.526, 22.327], [4.387, 6.782, 21.852], [5.536, 5.084, 20.105], [0.117, 10.328, 18.147], [8.266, 4.909, 19.902], [6.817, 1.564, 18.239], [3.038, 1.511, 20.034], [6.724, 8.523, 18.494], [0.555, 1.526, 22.326], [7.246, 1.529, 23.858], [6.641, 8.466, 16.393], [8.24, 1.554, 19.834], [9.314, 10.258, 19.737], [4.079, 3.273, 19.726], [1.991, 8.528, 23.858], [2.474, 3.316, 18.436], [6.914, 6.779, 22.048], [1.668, 10.277, 22.041], [3.447, 10.065, 16.552], [4.742, 10.158, 15.058], [7.963, 9.971, 14.181], [9.684, 5.032, 23.804], [9.383, 3.22, 19.657], [9.685, 8.528, 23.799], [8.391, 6.778, 23.431], [4.385, 3.285, 21.853], [9.638, 6.781, 21.842], [7.243, 5.029, 23.861], [3.136, 3.276, 23.437], [8.392, 10.278, 23.428], [5.802, 1.529, 22.336], [9.641, 10.28, 21.842], [3.138, 10.276, 23.434], [0.295, 8.576, 20.194], [6.765, 4.881, 18.392], [5.595, 1.473, 20.138], [4.141, 6.656, 19.76], [3.137, 6.776, 23.437], [5.803, 8.53, 22.336], [4.281, 10.431, 19.802], [7.967, 3.289, 17.984], [0.272, 5.008, 19.975], [1.14, 8.441, 18.233], [2.713, 9.875, 18.662], [5.413, 3.201, 18.215], [4.265, 7.043, 15.048], [6.523, 10.113, 15.475], [5.599, 6.856, 16.188], [0.101, 3.798, 16.496], [7.035, 1.233, 16.218], [5.178, 10.378, 17.961], [1.142, 5.167, 16.88], [6.506, 5.286, 16.414], [10.256, 4.229, 10.037], [10.022, 0.542, 15.659], [1.683, 5.081, 18.72], [5.025, 7.497, 12.74], [1.85, 6.656, 14.575], [1.564, 8.48, 12.813], [2.248, 1.094, 16.623], [7.214, 3.556, 14.733]]}, "structure_after_r2SCAN": {"cell_angstrom": [10.5, 10.5, 29.0], "elements": "O Si O O Si Si O O O O O Si O Si O Si O O Si O O O O Si Si O Si O Si O Si O O O Si Si O O Si O O O Si O Si O Si Si Si O O O Si Si O O O Si O O O O O O O Si O O O O O O O O O Hf Hf O O O O O O O O Hf O O O O O O O Hf O O O O O O Hf Hf O O O O Hf O Hf Hf O O O Hf Hf O O O O Hf O O O Hf O Hf O O O Hf Hf Hf O Hf O Hf O Hf Hf Hf Hf O O Hf O O O Ga Ga Ga O O O O O Ba Ga Ba Ba O O Ba", "tags": "100000110010011000101101101111001010101110010001001100001110001000001010212211122222122112221212211112211111122111121221112122222222221111221111111111111111111111", "positions_angstrom": [[8.488, 9.099, 9.518], [5.124, 1.172, 6.161], [5.323, 3.706, 8.499], [8.865, 1.651, 5.864], [7.66, 2.62, 6.383], [10.136, 1.412, 6.834], [7.864, 1.129, 12.234], [3.411, 0.649, 10.342], [8.237, 4.099, 6.13], [4.528, 6.225, 8.505], [9.905, 9.868, 11.827], [8.641, 9.618, 7.991], [7.549, 8.554, 5.139], [2.312, 1.588, 11.148], [2.937, 2.885, 11.867], [0.167, 6.698, 8.525], [8.772, 8.165, 7.289], [3.753, 8.69, 8.966], [2.804, 9.965, 9.365], [9.89, 0.076, 7.712], [1.501, 5.135, 11.692], [6.996, 5.843, 13.196], [0.75, 8.021, 7.729], [7.892, 5.426, 11.986], [1.036, 9.594, 11.801], [2.434, 0.303, 8.025], [7.539, 8.113, 10.402], [7.758, 6.533, 10.726], [3.009, 4.484, 11.461], [3.26, 4.41, 9.856], [5.025, 7.752, 8.55], [9.002, 6.321, 5.32], [6.364, 1.894, 10.224], [10.246, 2.674, 7.863], [7.741, 2.247, 11.038], [6.013, 2.256, 8.696], [2.27, 8.289, 15.958], [3.163, 4.462, 7.102], [10.328, 2.718, 9.503], [3.926, 5.382, 12.366], [7.403, 8.979, 11.778], [3.552, 1.296, 5.781], [1.809, 5.321, 6.799], [1.625, 0.597, 12.236], [9.44, 5.14, 6.349], [1.423, 5.681, 8.352], [2.34, 0.419, 6.415], [0.079, 5.423, 11.021], [8.935, 7.883, 5.68], [7.305, 10.165, 7.266], [1.544, 9.39, 10.237], [7.651, 3.784, 11.596], [4.047, 4.688, 8.494], [1.264, 8.144, 6.18], [5.156, 1.198, 7.799], [0.493, 4.634, 6.079], [6.077, 8.083, 9.714], [8.441, 10.079, 12.46], [9.046, 1.958, 10.134], [9.471, 5.82, 7.826], [0.996, 1.225, 6.009], [10.416, 8.448, 5.276], [9.519, 5.471, 12.242], [2.024, 6.709, 5.933], [6.22, 2.295, 5.671], [6.49, 9.203, 6.218], [7.465, 2.416, 7.987], [5.609, 8.139, 7.074], [10.472, 6.809, 10.127], [2.268, 9.375, 5.892], [1.189, 2.056, 10.051], [5.518, 10.246, 5.484], [5.013, 4.494, 23.42], [3.617, 4.453, 19.729], [7.498, 9.743, 21.653], [8.973, 2.744, 23.04], [9.834, 6.24, 19.322], [5.894, 8.01, 19.77], [10.801, 6.56, 17.629], [2.248, 2.74, 21.654], [5.015, 7.992, 23.417], [7.495, 2.745, 21.657], [10.22, 2.752, 21.452], [5.016, 0.993, 23.418], [5.78, 6.396, 17.731], [6.383, 4.494, 21.947], [4.973, 9.746, 21.46], [11.092, 2.137, 17.586], [10.426, 2.437, 14.733], [2.248, 6.24, 21.656], [2.573, 0.988, 23.468], [10.268, 0.996, 23.406], [8.777, 8.032, 19.654], [1.134, 4.491, 21.939], [0.878, 0.973, 19.827], [7.827, 7.995, 23.468], [2.572, 4.488, 23.469], [8.269, 6.257, 17.993], [3.008, 6.381, 18.316], [8.378, 9.749, 17.891], [2.182, 0.884, 18.146], [1.137, 7.99, 21.937], [4.969, 6.246, 21.462], [6.104, 4.579, 19.745], [0.687, 9.789, 17.769], [8.834, 4.402, 19.534], [7.396, 1.129, 17.939], [3.627, 0.94, 19.594], [7.329, 8.016, 18.134], [1.138, 0.99, 21.936], [7.828, 0.993, 23.467], [7.257, 7.975, 16.016], [8.838, 1.09, 19.488], [9.886, 9.784, 19.349], [4.639, 2.727, 19.345], [2.573, 7.992, 23.468], [3.059, 2.766, 18.031], [7.497, 6.243, 21.658], [2.25, 9.741, 21.651], [4.074, 9.27, 16.177], [5.298, 9.66, 14.643], [8.466, 9.787, 14.026], [10.266, 4.496, 23.413], [9.989, 2.733, 19.262], [10.268, 7.992, 23.408], [8.974, 6.242, 23.041], [4.968, 2.749, 21.462], [10.22, 6.245, 21.452], [7.826, 4.493, 23.47], [3.718, 2.74, 23.046], [8.974, 9.742, 23.038], [6.385, 0.993, 21.946], [10.224, 9.744, 21.452], [3.72, 9.74, 23.044], [0.864, 8.021, 19.812], [7.318, 4.44, 18.029], [6.167, 0.919, 19.733], [4.723, 6.13, 19.386], [3.72, 6.24, 23.046], [6.386, 7.994, 21.946], [4.863, 9.85, 19.407], [8.545, 2.834, 17.582], [0.869, 4.464, 19.574], [1.684, 7.901, 17.895], [3.31, 9.194, 18.325], [5.993, 2.732, 17.876], [4.59, 7.057, 15.199], [7.038, 9.693, 15.272], [6.16, 6.406, 15.818], [0.765, 3.149, 16.073], [7.353, 0.852, 15.962], [5.736, 9.683, 17.567], [1.768, 4.55, 16.449], [6.989, 4.806, 16.026], [10.196, 4.234, 10.002], [11.057, -0.225, 15.039], [2.281, 4.541, 18.303], [5.11, 7.642, 12.777], [2.151, 6.211, 14.441], [1.494, 8.533, 12.872], [2.951, 0.407, 16.285], [7.885, 2.955, 14.614]]}, "run_times": ["melt and quench of 2 cells with the learned potential PET-MAD, 64 runs (162 atoms): 2,363 to 5,085 s each on 4 vCPUs (AMD EPYC, Intel Xeon).", "r²SCAN relaxation, 128 runs (162 atoms): 105 to 721 s each on 16 vCPUs (AMD EPYC, Intel Xeon).", "HSE06 single point, 4 runs (162 atoms): 420 to 1,134 s each on 16 vCPUs (AMD EPYC, Intel Xeon)."]}